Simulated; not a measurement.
{"formula": "(H3O)LiSO4", "space_group": "Pna2_1", "property": "refractive index and optical absorption", "method": {"name": "r²SCAN by independent particles, moved to HSE06's gap, without excitons, local fields, phonons or spin–orbit coupling", "program": "dft", "known_error": "In our tests on 54 crystals with direct gaps over 1.2 eV, it missed the refractive index measured below the gap by 3% on average, while Abbe numbers were about a quarter too high, and absorption near the edge was often only half the measured."}, "notes": ["The onsets share the error of HSE06's gap. In our tests on 19 crystals other than halides to which it gave over 6 eV, HSE06 missed the measured gap, mostly an edge of absorption, by 0.65 eV on average, and was usually too narrow.", "The remaining notes are on the crystal's structure and ground state.", "The gap in r²SCAN is typically 20 to 30% too narrow, by our tests."], "values": {"refractive_index_at_long_wavelengths": 1.51, "electronic_permittivity": 2.28, "refractive_index_at_589_nm": 1.52, "refractive_index_at_589_nm_by_polarisation": {"along a": 1.52, "along b": 1.54, "along c": 1.5}, "birefringence_at_long_wavelengths": 0.04, "birefringence_at_589_nm": 0.041, "abbe_number": 88, "onset_of_direct_absorption_at_1_per_μm_eV": 8.77, "onset_above_band_gap_eV": 1.08, "onset_of_direct_absorption_at_10_per_μm_eV": 9.7, "direct_absorption_at_589_nm_per_μm": 0, "efficiency_of_an_ideal_solar_cell_0.5_μm_thick_by_direct_absorption_percent": 0.0}, "structure": {"cell": {"a": 8.425, "b": 8.345, "c": 5.622}, "sites": [["Li", "4a", 0.1989, 0.0825, 0], ["H", "4a", 0.01, 0.1793, 0.4846], ["H", "4a", 0.0926, 0.6471, 0.923], ["H", "4a", 0.1003, 0.3388, 0.3594], ["S", "4a", 0.1891, 0.9361, 0.5024], ["O", "4a", 0.0133, 0.2995, 0.4678], ["O", "4a", 0.0221, 0.9887, 0.5301], ["O", "4a", 0.1984, 0.7753, 0.4032], ["O", "4a", 0.2319, 0.554, 0.8396], ["O", "4a", 0.2322, 0.4427, 0.2392]], "relaxed_in": "r²SCAN", "starting_structure": "a calculated one from the Materials Cloud three-dimensional crystals database, as copied in the data set Massive Atomic Diversity"}, "ground_state": {"method": "r²SCAN", "program": "dft", "energy_above_hull_meV_per_atom": 10, "magnetic_order": "none"}, "notes_on_the_results": {"notes": ["Every transition is moved up by 1.23 eV, which makes the least direct gap 7.69 eV, as in HSE06. That is also its band gap.", "The transition across r²SCAN's least direct gap, at Γ, is forbidden or nearly so: its Kane energy 2|p|²/m is under 0.01 eV. The first transition at that point whose mean Kane energy is 1 eV or more lies 1.66 eV higher.", "Direct absorption that is under 1 per μm, but can still matter in a thick piece, begins at the least direct gap of 7.69 eV.", "Some polarisation reaches 1 per μm at 8.50 eV, and at 8.93 eV all of them do, a spread of 0.43 eV. By axis, it is first reached at 8.76 eV along a, 8.93 eV along b and 8.50 eV along c.", "Up to 15 eV, the mean ε₂, smoothed, has peaks of 3.7 at 11.4 eV and 2.9 at 13.7 eV."]}, "run_times": {"this_property": ["HSE06 single point (40 atoms, 16 k-points): 19 s on 16 vCPUs (AMD EPYC).", "r²SCAN single point with independent-particle optics (40 atoms, 54 k-points, 102 empty bands): 8.6 min on 4 vCPUs (AMD EPYC).", "r²SCAN single point with independent-particle optics (40 atoms, 54 k-points, 1 k-point for the optics, 70 empty bands): 18 s on 16 vCPUs (AMD EPYC).", "Together these used 44 vCPU-minutes."]}}